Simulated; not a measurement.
{"formula": "BaPdGe3", "space_group": "Cmcm", "property": "optical response and colour of a metal", "method": {"name": "r²SCAN", "program": "dft", "known_error": "In our tests on 21 metals, its reflectance near 633 nm missed the measured one by 4 percentage points in the median, but by 19 to 28 in copper, TiN and AuAl₂, and in an earlier test by 38 in VN."}, "notes": ["The spectrum is that of independent particles, without local fields or spin–orbit coupling. The free electrons' damping isn't calculated, but taken as 0.1 eV. The transitions between bands are smeared by 0.1 eV, and their lifetimes, which would smooth peaks and dips, are left out.", "A reflectance is a flat surface's at normal incidence, and the colour is that of its mirror reflection in daylight. They and ε are means over polarisations. The film is free-standing and has that mean ε, and the sunlight is AM1.5G. The sphere is far smaller than the wavelength, and a value for a range is a mean over photon energy.", "The lowest plasmon is taken as the first energy at which ε₁ rises through zero with an ε₂ under 2, or under 5 if that zero is sharp. The strongest peak of energy loss can lie far higher. Over 8 eV ε₁ often grazes zero, so the plasmon can be many eV wide, and another zero could have counted. Its energy hasn't been tested against measurement."], "caution": "The crystal's structure or ground state is in some doubt; see the notes after the results.", "values": {"unscreened_plasma_energy_of_free_electrons_eV": 4.86, "least_unscreened_plasma_energy_over_polarisations_eV": 3.25, "polarisation_of_plasmon_and_onset": "along c", "lowest_plasmon_eV": 12.47, "interband_onset_eV": null, "reflectance_percent": {"450 nm": 52, "550 nm": 53, "633 nm": 54, "650 nm": 55}, "permittivity_at_633_nm": {"ε1": -1.4, "ε2": 14}, "interband_ε2": {"0.5 eV": 69, "0.75 eV": 45, "1 eV": 30, "1.25 eV": 24, "1.5 eV": 17, "2 eV": 14, "3 eV": 12, "5 eV": 7.5}, "plasmonic_quality_−ε1/ε2_at_633_nm": 0.1, "colour_CIELAB": {"L*": 78, "a*": 0, "b*": 2, "C*": 2}, "sunlight_absorbed_by_an_opaque_piece_percent": 39, "daylight_through_a_10_nm_film_percent": 30, "width_of_hyperbolic_range_eV": 0.0, "absorption_of_a_small_sphere_in_water_um2_per_um3": {"400 to 700 nm": 18, "700 to 1350 nm": 4.7}, "mean_interband_ε2_from_800_to_2500_nm": 34}, "structure": {"cell": {"a": 6.482, "b": 10.373, "c": 6.496}, "sites": [["Ba", "4c", 0, 0.2442, 0.25], ["Pd", "4c", 0, 0.6185, 0.25], ["Ge", "4c", 0, 0.8707, 0.25], ["Ge", "8e", 0.2633, 0, 0]], "relaxed_in": "r²SCAN", "starting_structure": "a calculated one from the Alexandria database"}, "ground_state": {"method": "r²SCAN", "program": "dft", "energy_above_hull_meV_per_atom": 24, "magnetic_order": "none"}, "notes_on_the_results": {"notes": ["The free electrons' plasma energy is 4.86 eV (5.4 along a, 3.3 along b and 5.6 along c). The plasmon is given for light polarised along c, where the crystal conducts best. With the transitions between bands, the lowest plasmon lies at 12.47 eV, where that polarisation's ε₁ rises through zero and ε₂, with the free electrons' part, is 0.91.", "For light polarised along c, the ε₂ of the transitions between bands is already over 1 at 0.3 eV, the lowest energy that is looked at, so no onset is given. A clear window, in which it stays under 1 just above the plasmon, is looked for only where the plasmon lies under 5 eV.", "At 633 nm, by axis, ε is −8.1 + 14i along a, 9.5 + 14i along b and −5.7 + 14i along c. Depending on the polarisation, it reflects 62% along a, 42% along b and 58% along c, a contrast of 20 points.", "The absorption of a small sphere of it in water has no strong, clear peak between 0.5 and 5 eV, but rises to 72 μm² per μm³ by 5 eV. The sphere's plasmon needs ε₁ near −3.5 and a small ε₂.", "From 0.69 eV to 3.76 eV, ε₁ is negative for one polarisation and positive for another. But to count as hyperbolic it has to be larger in size than ε₂ in both, and no such range is 0.05 eV wide. Within that stretch it comes nearest at 1.44 eV, where ε is −22 + 22i along a, 10 + 15i along b and −23 + 18i along c.", "The remaining notes are on the crystal's structure and ground state.", "The crystal lies 24 meV per atom above another structure of this formula, one from the Materials Project in space group I4mm."]}, "run_times": {"this_property": ["r²SCAN single point with independent-particle optics (10 atoms, 300 k-points, 150-point k-mesh for the optics, 154 bands, k·p interpolation between the k-points): 2.1 min on 4 vCPUs (AMD EPYC)."]}}